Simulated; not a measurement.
{"formula": "Zr", "space_group": "P6_3/mmc", "property": "a first look at the mean thermal expansion and, from orthorhombic up, each axis's", "method": {"name": "quasi-harmonic phonons in a learned potential, starting from the crystal as relaxed in r²SCAN", "program": "the learned potential PET-OMat", "settings": {"potential": "PET-OMat"}, "run_in": "PET-OMat", "by_quantity": ["bulk modulus: PET-OMat, Reuss's bound at 300 K, on a structure that the potential relaxed and DFT didn't", "Grüneisen parameter: PET-OMat, quasi-harmonic to first order, on a structure that the potential relaxed and DFT didn't, at 300 K", "heat capacity: PET-OMat, quasi-harmonic to first order, at constant pressure, on a structure that the potential relaxed and DFT didn't, at 300 K", "linear thermal expansion: PET-OMat, quasi-harmonic to first order, on a structure that the potential relaxed and DFT didn't, at 300 K; a mean over directions", "mean linear thermal expansion: PET-OMat, quasi-harmonic to first order, on a structure that the potential relaxed and DFT didn't; a mean over directions"], "in_general": "The potential, not DFT, relaxes the crystal, whose phonons are calculated with it pulled and pushed. Grüneisen's relation gives the expansion, at the volume of 0 K. A potential's phonons can change erratically with strain. Which axis expands most is often wrong. The potential gives the forces and stresses. Our own scripts relax the crystal and take its compliance and force constants by finite differences, phonopy interpolates those, and the scripts sum over the modes.", "caveats": ["This first-order formula was chosen here over the full quasi-harmonic one because it matched measured expansions better, and this crystal may have been among those compared."]}, "structure": {"cell": {"a": 3.246, "c": 5.153}, "sites": [["Zr", "2c", "1/3", "2/3", 0.25]], "relaxed_in": "r²SCAN", "starting_structure": "a measured one from the Crystallography Open Database"}, "values": {"mean_linear_thermal_expansion_at_300_K_by_a_learned_potential_in_10⁻⁶/K": 7.6, "mean_linear_thermal_expansion_from_300_to_1000_K_by_a_learned_potential_in_10⁻⁶/K": 7.8, "mean_Grüneisen_parameter_at_300_K_by_a_learned_potential": 1.17, "thermal_pressure_coefficient_at_300_K_by_a_learned_potential_in_MPa/K": 2.01, "Reuss_bulk_modulus_at_300_K_by_a_learned_potential_in_GPa": "87.1 (and 88.5 at 0 K without vibrations)", "heat_capacity_at_constant_pressure_at_300_K_by_a_learned_potential_in_J/(K·mol_of_atoms)": 24.4, "thermal_expansion_along_a_at_300_K_by_a_learned_potential_in_10⁻⁶/K": 2.9, "thermal_expansion_along_b_at_300_K_by_a_learned_potential_in_10⁻⁶/K": 2.9, "thermal_expansion_along_c_at_300_K_by_a_learned_potential_in_10⁻⁶/K": 17.0}, "notes_on_the_results": {"notes": ["Thermal expansion, quasi-harmonic to first order, in the learned potential PET-OMat, which learned PBE. The potential itself relaxed the crystal, to 23.40 Å³ per atom, and every value here is for that structure, which DFT didn't relax. The phonons are on a dense mesh, with the crystal pulled and pushed a little. The axes are those of its cell in P6_3/mmc, with a = 3.24 and c = 5.15 Å. The values along them are very unsure: the length of our pulls alone can part two equivalent directions by 10 × 10⁻⁶/K, as it did when hcp Zr was treated as orthorhombic. It leaves out electrons, spins, defects, melting and other changes of phase, and any anharmonicity beyond the modes' shift with strain.", "At 300 K the mean linear coefficient is 7.6 × 10⁻⁶/K: 2.9 across c and 17.0 along c. The mean coefficient is 5.8 at 100 K, 7.3 at 200 K, 7.7 at 400 K, 7.8 at 500 K, 7.8 at 700 K and 7.9 at 1000 K, and averages 7.8 from 300 to 1000 K. The modes and the stiffness are kept as at 0 K, so a real crystal's coefficient usually rises further when hot.", "At 300 K the coefficient is the mean Grüneisen parameter, 1.17, times the heat capacity, 1.72 J/(K cm³), over three times the bulk modulus, 88.1 GPa by Reuss's bound, all at the volume that zero-point motion gives at 0 K. The first two multiply to the thermal pressure coefficient, by which the pressure rises at fixed volume: 2.01 MPa/K.", "The lowest third of the modes, at 75 cm⁻¹ on average, have a Grüneisen parameter of 0.62, and add 1.4 × 10⁻⁶/K to the mean coefficient. For the middle third (123 cm⁻¹) those are 1.14 and 2.5, and for the highest (157 cm⁻¹) 1.77 and 3.8.", "If the cell were held, the thermal pressure would grow by 1.62 across c and 3.02 along c, in MPa/K. The compliances that turn that into strain, at the volume of 0 K, are S₁₁ + S₁₂ = 6.80, S₁₃ = −2.69 and S₃₃ = 8.53 per TPa.", "Zero-point motion changes the static crystal's volume by +0.23%, and warming to 300 K by a further +0.51%. That takes the bulk modulus from the static crystal's 88.5 GPa to 87.1. The heat capacity at 300 K is 24.2 J/(K·mol of atoms) at constant volume, and 24.4 at constant pressure."], "on_the_method": {"caveats": ["The phonons are on a dense mesh, with the crystal pulled and pushed a little. The axes are those of its cell in P6_3/mmc, with a = 3.24 and c = 5.15 Å. The values along them are very unsure: the length of our pulls alone can part two equivalent directions by 10 × 10⁻⁶/K, as it did when hcp Zr was treated as orthorhombic. It leaves out electrons, spins, defects, melting and other changes of phase, and any anharmonicity beyond the modes' shift with strain."]}}, "run_times": {"this_calculation": ["The learned potential PET-OMat, relaxation (2 atoms): 13 s on 4 vCPUs (AMD EPYC).", "The learned potential PET-OMat, relaxation, and quasi-harmonic phonons in supercells (2-atom unit cell): 28 s on 4 vCPUs (AMD EPYC).", "Together these used 2.7 vCPU-minutes."]}}